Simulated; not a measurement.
{"formula": "Nb6WPt", "space_group": "I4/mmm", "property": "optical response and colour of a metal", "method": {"name": "r²SCAN", "program": "dft", "known_error": "In our tests on 21 metals, its reflectance near 633 nm missed the measured one by 4 percentage points in the median, but by 19 to 28 in copper, TiN and AuAl₂, and in an earlier test by 38 in VN."}, "notes": ["The spectrum is that of independent particles, without local fields or spin–orbit coupling. The free electrons' damping isn't calculated, but taken as 0.1 eV. The transitions between bands are smeared by 0.1 eV, and their lifetimes, which would smooth peaks and dips, are left out.", "A reflectance is a flat surface's at normal incidence, and the colour is that of its mirror reflection in daylight. They and ε are means over polarisations. The film is free-standing and has that mean ε, and the sunlight is AM1.5G. The sphere is far smaller than the wavelength, and a value for a range is a mean over photon energy.", "The lowest plasmon is taken as the first energy at which ε₁ rises through zero with an ε₂ under 2, or under 5 if that zero is sharp. The strongest peak of energy loss can lie far higher. Over 8 eV ε₁ often grazes zero, so the plasmon can be many eV wide, and another zero could have counted. Its energy hasn't been tested against measurement."], "values": {"unscreened_plasma_energy_of_free_electrons_eV": 4.95, "least_unscreened_plasma_energy_over_polarisations_eV": 4.33, "polarisation_of_plasmon_and_onset": "across c", "lowest_plasmon_eV": 11.95, "interband_onset_eV": null, "reflectance_percent": {"450 nm": 60, "550 nm": 64, "633 nm": 68, "650 nm": 68}, "permittivity_at_633_nm": {"ε1": -11, "ε2": 31}, "interband_ε2": {"0.5 eV": 123, "0.75 eV": 84, "1 eV": 65, "1.25 eV": 50, "1.5 eV": 40, "2 eV": 30, "3 eV": 17, "5 eV": 16}, "plasmonic_quality_−ε1/ε2_at_633_nm": 0.36, "colour_CIELAB": {"L*": 84, "a*": 1, "b*": 4, "C*": 5}, "sunlight_absorbed_by_an_opaque_piece_percent": 31, "daylight_through_a_10_nm_film_percent": 16, "width_of_hyperbolic_range_eV": 0.0, "absorption_of_a_small_sphere_in_water_um2_per_um3": {"400 to 700 nm": 12, "700 to 1350 nm": 3.0}, "mean_interband_ε2_from_800_to_2500_nm": 68}, "structure": {"cell": {"a": 4.61, "c": 13.058}, "sites": [["Nb", "4e", 0, 0, 0.247], ["Nb", "8g", 0, 0.5, 0.124], ["W", "2a", 0, 0, 0], ["Pt", "2b", 0, 0, 0.5]], "relaxed_in": "r²SCAN", "starting_structure": "a calculated one from the Alexandria database"}, "ground_state": {"method": "r²SCAN", "program": "dft", "energy_above_hull_meV_per_atom": 92, "magnetic_order": "none"}, "notes_on_the_results": {"notes": ["The free electrons' plasma energy is 4.95 eV (5.2 across c and 4.3 along c). The plasmon is given for light polarised across c, where the crystal conducts best. That polarisation's ε₁ first rises through zero at 3.71 eV, but with an ε₂ of 15 that is too damped to count as a plasmon. The lowest zero that is sharp, or has little loss, is the plasmon at 11.95 eV.", "Up to 8 eV, the mean ε₂ of the transitions between bands has a local peak of 20 at 4.6 eV. For light polarised across c, the ε₂ of the transitions between bands is already over 1 at 0.3 eV, the lowest energy that is looked at, so no onset is given. A clear window, in which it stays under 1 just above the plasmon, is looked for only where the plasmon lies under 5 eV.", "The absorption of a small sphere of it in water has no strong, clear peak between 0.5 and 5 eV, but rises to 32 μm² per μm³ by 5 eV. The sphere's plasmon needs ε₁ near −3.5 and a small ε₂.", "From 4.10 eV to 4.51 eV, ε₁ is negative for one polarisation and positive for another, and that is the widest of several such stretches. But to count as hyperbolic it has to be larger in size than ε₂ in both, and no such range is 0.05 eV wide. Within that stretch it comes nearest at 4.43 eV, where ε is −1.3 + 19i across c and 1.2 + 18i along c."]}, "run_times": {"this_property": ["r²SCAN single point with independent-particle optics (8 atoms, 512 k-points, 138 bands, k·p interpolation between the k-points): 1.7 min on 4 vCPUs (AMD EPYC)."]}}